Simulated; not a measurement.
{"formula": "Zr2Rh3Cd", "space_group": "P-3m1", "property": "relaxed structure and formation energy", "method": {"name": "r²SCAN", "program": "dft", "known_error": "On alloys and other crystals with few anions or none in our tests, it missed measured formation enthalpies by 0.05 eV per atom and volumes by 1.5% on average. Its competing phases and elements may have used any of our builds. Put on one zero, their energies agreed within 0.13 meV per atom in nine of ten, but about one magnetic run in fifty ended in another state."}, "notes": ["A learned potential took the relaxation's first steps, and DFT finished it. No distortion of lower symmetry was looked for, except any that an order of spins or orbitals brings, so the crystal may be unstable against one.", "The hull is built from a list of measured and predicted phases of these elements, in the same method. Most of those were relaxed by a learned potential and then loosely by DFT, which in a few left the potential's cell as it was.", "In our tests the cohesive energies of 22 transition metals missed by 0.4 eV per atom on average, and a compound carries its elements' errors in proportion.", "The states at the Fermi level are averaged over about 0.1 eV.", "A label such as Rh1 counts that element's sites, in the structure's order.", "The formation energy is relative to ω-Zr (lower in r²SCAN than its usual form), fcc Rh and hcp Cd.", "Our list of phases has no other structure of this formula, so none was compared."], "values": {"formation_energy_eV_per_atom": -0.761, "energy_above_hull_meV_per_atom": 0, "cohesive_energy_eV_per_atom": 5.56, "band_gap_eV": 0.0, "states_at_fermi_level_per_eV_per_atom": 0.76, "unenhanced_sommerfeld_coefficient_mJ_per_K2_per_mol_of_atoms": 1.79, "density_g_per_cm3": 9.79, "volume_Å3_per_atom": 17.06, "magnetic_order": "none", "dimensions_of_bonding": 3, "is_polar": false, "nearest_neighbours_Å": {"Zr–Rh": 2.72, "Rh–Cd": 2.81}, "neighbours": {"Zr": "8 Rh (4 at 2.72, 3 at 2.85 and 1 at 2.89 Å), 3 Cd at 3.18 Å and 3 Zr at 3.39 Å", "Rh1": "2 Cd at 2.81 Å, 6 Zr at 2.85 Å and 6 Rh at 3.13 Å", "Rh2": "5 Zr (4 at 2.72 and 1 at 2.89 Å), 3 Cd at 2.88 Å and 3 Rh at 3.13 Å", "Cd": "8 Rh (2 at 2.81 and 6 at 2.88 Å) and 6 Zr at 3.18 Å"}, "lowest_mixture_of_other_formulas": [{"formula": "ZrRh2Cd", "space_group": "Fm-3m", "share_of_atoms": 0.667, "formation_energy_eV_per_atom": -0.7, "structure_is_from": "the Materials Project"}, {"formula": "ZrRh", "space_group": "Pnma", "share_of_atoms": 0.333, "formation_energy_eV_per_atom": -0.871, "structure_is_from": "the Materials Project"}], "energy_above_that_mixture_meV_per_atom": -5}, "structure": {"cell": {"a": 4.589, "c": 5.612}, "sites": [["Zr", "2d", "1/3", "2/3", 0.1879], ["Rh", "1a", 0, 0, 0], ["Rh", "2d", "1/3", "2/3", 0.7029], ["Cd", "1b", 0, 0, 0.5]], "relaxed_in": "r²SCAN", "before_relaxation": {"source": "a guess, made by putting other elements into another crystal's structure, and relaxing or resizing it with learned potentials", "space_group": "P-3m1", "cell": {"a": 4.594, "c": 5.585}, "sites": [["Zr", "2d", "1/3", "2/3", 0.1911], ["Rh", "1a", 0, 0, 0], ["Rh", "2d", "1/3", "2/3", 0.7055], ["Cd", "1b", 0, 0, 0.5]]}}, "notes_on_the_results": {"notes": ["The relaxed crystal is itself among the listed phases, one built by analogy with a form of LiZr₂Rh₃.", "No lower state came from starting with parallel or opposed spins."]}, "run_times": {"relaxation_and_ground_state": ["The learned potential PET-MAD, first guess at the structure, which DFT may not use (6 atoms): 16 s on 4 vCPUs (AMD EPYC).", "r²SCAN single point, 16 runs: from 8 s (6 atoms, 486 k-points, light settings) to 30 s (12 atoms, 243 k-points, spin-polarised, light settings) on 4 vCPUs (Intel Xeon), summing to 4.4 min.", "r²SCAN single point (12 atoms, 224 k-points, spin-polarised, light settings): 19 s on 16 vCPUs (Intel Xeon).", "r²SCAN relaxation (6 atoms, 448 k-points, 5 steps): 10 s on 4 vCPUs (Intel Xeon).", "r²SCAN single point with band energies (6 atoms, 525 k-points, bands at 231 k-points): 24 s on 4 vCPUs (Intel Xeon).", "Together these used 26 vCPU-minutes."]}}